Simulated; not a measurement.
{"formula": "BaTe4O9", "space_group": "C2/c", "property": "permittivity and refractive index", "units": {}, "notes": ["The starting structure is a measured one from the Crystallography Open Database, with 56 atoms in the primitive cell.", "A method without structure_from relaxed the crystal itself. Its time sums all of its runs on this crystal, with any search of magnetic orders. A method with structure_from starts from that ground state, whose runs its time leaves out, and so does one with relaxed_again_from, which then relaxes the crystal by its own method. Runs on elements and free atoms, which many crystals share, are mostly left out too. Machines differ, so like runs' times can differ severalfold. K-points are counted before symmetry."], "notes_on_several_methods": [{"methods": ["B3LYP", "HSE06", "HSE06+D3", "HSEsol", "PBE0", "r²SCAN0", "r²SCANh"], "note": "Those differ slightly, which adds to the error of any difference between the runs, and can by itself fail a check."}], "caution": "Some of these results are doubtful; see the notes after them.", "calculated": {"the local density approximation": [{"method": "LDA", "program": "dft", "structure_from": "LDA", "calculation": "the dielectric response", "qualified_as": {"refractive index": "of the electrons alone, at long wavelengths", "birefringence": "of the electrons alone, at long wavelengths; in size"}, "caution": "Some of these results are doubtful; see the notes after them.", "values": {"static permittivity": 20.0, "electronic permittivity": 4.8, "refractive index": 2.19, "birefringence": 0.17}, "details": {"static permittivity": "a mean over directions, with 18.7 along a, 12.1 across it in the plane of a and b, and 29.2 normal to that of the calculated C2/c cell", "electronic permittivity": "a mean over directions, with 4.53 along a, 4.57 across it in the plane of a and b, and 5.29 normal to that of the calculated C2/c cell", "refractive index": "a mean over directions, with 2.13 along a, 2.14 across it in the plane of a and b, and 2.3 normal to that of the calculated C2/c cell"}, "vCPU_hours": 1.1, "longest_run": "LDA DFPT Γ-point phonons, permittivity and Born charges with their ground state (56 atoms, 12 k-points, further k-points of its own for the field's response): 4.0 min on 16 vCPUs (AMD EPYC)"}], "GGAs": [{"method": "BLYP", "program": "dft", "structure_from": "BLYP", "calculation": "the dielectric response", "qualified_as": {"refractive index": "of the electrons alone, at long wavelengths", "birefringence": "of the electrons alone, at long wavelengths; in size"}, "caution": "Some of these results are doubtful; see the notes after them.", "values": {"static permittivity": 20.8, "electronic permittivity": 4.08, "refractive index": 2.02, "birefringence": 0.245}, "details": {"static permittivity": "a mean over directions, with 13 along a, 10.3 across it in the plane of a and b, and 39.3 normal to that of the calculated C2/c cell", "electronic permittivity": "a mean over directions, with 3.75 along a, 3.73 across it in the plane of a and b, and 4.74 normal to that of the calculated C2/c cell", "refractive index": "a mean over directions, with 1.94 along a, 1.93 across it in the plane of a and b, and 2.18 normal to that of the calculated C2/c cell"}, "vCPU_hours": 2.3, "longest_run": "BLYP DFPT Γ-point phonons, permittivity and Born charges with their ground state (56 atoms, 12 k-points, further k-points of its own for the field's response): 8.8 min on 16 vCPUs (AMD EPYC)"}, {"method": "PBE", "program": "dft", "structure_from": "PBE", "calculation": "the dielectric response", "qualified_as": {"refractive index": "of the electrons alone, at long wavelengths", "birefringence": "of the electrons alone, at long wavelengths; in size"}, "caution": "Some of these results are doubtful; see the notes after them.", "values": {"static permittivity": 18.8, "electronic permittivity": 4.31, "refractive index": 2.08, "birefringence": 0.223}, "details": {"static permittivity": "a mean over directions, with 13.7 along a, 10.5 across it in the plane of a and b, and 32 normal to that of the calculated C2/c cell", "electronic permittivity": "a mean over directions, with 3.99 along a, 4.02 across it in the plane of a and b, and 4.93 normal to that of the calculated C2/c cell", "refractive index": "a mean over directions, with 2 along a, 2 across it in the plane of a and b, and 2.22 normal to that of the calculated C2/c cell"}, "vCPU_hours": 71, "longest_run": "PBE DFPT Γ-point phonons, permittivity and Born charges with their ground state (56 atoms, 12 k-points, 80-point k-mesh for the field's response in a reduced basis): 4.5 h on 16 vCPUs (Intel Xeon)"}, {"method": "PBEsol", "program": "dft", "structure_from": "PBEsol", "calculation": "the dielectric response", "qualified_as": {"refractive index": "of the electrons alone, at long wavelengths", "birefringence": "of the electrons alone, at long wavelengths; in size"}, "caution": "Some of these results are doubtful; see the notes after them.", "values": {"static permittivity": 18.8, "electronic permittivity": 4.63, "refractive index": 2.15, "birefringence": 0.196}, "details": {"static permittivity": "a mean over directions, with 15.8 along a, 11.3 across it in the plane of a and b, and 29.3 normal to that of the calculated C2/c cell", "electronic permittivity": "a mean over directions, with 4.32 along a, 4.39 across it in the plane of a and b, and 5.17 normal to that of the calculated C2/c cell", "refractive index": "a mean over directions, with 2.08 along a, 2.09 across it in the plane of a and b, and 2.27 normal to that of the calculated C2/c cell"}, "vCPU_hours": 2.2, "longest_run": "PBEsol DFPT Γ-point phonons, permittivity and Born charges with their ground state (56 atoms, 12 k-points, further k-points of its own for the field's response): 8.3 min on 16 vCPUs (Intel Xeon)"}, {"method": "revPBE", "program": "dft", "structure_from": "revPBE", "calculation": "the dielectric response", "qualified_as": {"refractive index": "of the electrons alone, at long wavelengths", "birefringence": "of the electrons alone, at long wavelengths; in size"}, "caution": "Some of these results are doubtful; see the notes after them.", "values": {"static permittivity": 19.5, "electronic permittivity": 4.05, "refractive index": 2.01, "birefringence": 0.25}, "details": {"static permittivity": "a mean over directions, with 13.1 along a, 10.4 across it in the plane of a and b, and 35.1 normal to that of the calculated C2/c cell", "electronic permittivity": "a mean over directions, with 3.73 along a, 3.7 across it in the plane of a and b, and 4.72 normal to that of the calculated C2/c cell", "refractive index": "a mean over directions, with 1.93 along a, 1.92 across it in the plane of a and b, and 2.17 normal to that of the calculated C2/c cell"}, "vCPU_hours": 1.6, "longest_run": "revPBE DFPT Γ-point phonons, permittivity and Born charges with their ground state (56 atoms, 12 k-points, further k-points of its own for the field's response): 5.8 min on 16 vCPUs (AMD EPYC)"}, {"method": "RPBE", "program": "dft", "structure_from": "RPBE", "calculation": "the dielectric response", "qualified_as": {"refractive index": "of the electrons alone, at long wavelengths", "birefringence": "of the electrons alone, at long wavelengths; in size"}, "caution": "Some of these results are doubtful; see the notes after them.", "values": {"static permittivity": 20.1, "electronic permittivity": 3.98, "refractive index": 1.99, "birefringence": 0.26}, "details": {"static permittivity": "a mean over directions, with 13.1 along a, 10.5 across it in the plane of a and b, and 36.7 normal to that of the calculated C2/c cell", "electronic permittivity": "a mean over directions, with 3.67 along a, 3.61 across it in the plane of a and b, and 4.66 normal to that of the calculated C2/c cell", "refractive index": "a mean over directions, with 1.92 along a, 1.9 across it in the plane of a and b, and 2.16 normal to that of the calculated C2/c cell"}, "vCPU_hours": 1.2, "longest_run": "RPBE DFPT Γ-point phonons, permittivity and Born charges with their ground state (56 atoms, 12 k-points, further k-points of its own for the field's response): 4.3 min on 16 vCPUs (AMD EPYC)"}], "GGAs with dispersion forces": [{"method": "PBE+D3", "program": "dft", "structure_from": "PBE+D3", "calculation": "the dielectric response", "qualified_as": {"refractive index": "of the electrons alone, at long wavelengths", "birefringence": "of the electrons alone, at long wavelengths; in size"}, "caution": "Some of these results are doubtful; see the notes after them.", "values": {"static permittivity": 19.4, "electronic permittivity": 4.59, "refractive index": 2.14, "birefringence": 0.193}, "details": {"static permittivity": "a mean over directions, with 15.7 along a, 11.4 across it in the plane of a and b, and 31 normal to that of the calculated C2/c cell", "electronic permittivity": "a mean over directions, with 4.29 along a, 4.34 across it in the plane of a and b, and 5.12 normal to that of the calculated C2/c cell", "refractive index": "a mean over directions, with 2.07 along a, 2.08 across it in the plane of a and b, and 2.26 normal to that of the calculated C2/c cell"}, "vCPU_hours": 64, "longest_run": "PBE+D3 DFPT Γ-point phonons, permittivity and Born charges with their ground state (56 atoms, 12 k-points, 80-point k-mesh for the field's response in a reduced basis): 4.0 h on 16 vCPUs (Intel Xeon)"}, {"method": "revPBE+D3", "program": "dft", "structure_from": "revPBE+D3", "calculation": "the dielectric response", "qualified_as": {"refractive index": "of the electrons alone, at long wavelengths", "birefringence": "of the electrons alone, at long wavelengths; in size"}, "caution": "Some of these results are doubtful; see the notes after them.", "values": {"static permittivity": 19.9, "electronic permittivity": 4.6, "refractive index": 2.14, "birefringence": 0.184}, "details": {"static permittivity": "a mean over directions, with 16.2 along a, 11.7 across it in the plane of a and b, and 31.7 normal to that of the calculated C2/c cell", "electronic permittivity": "a mean over directions, with 4.32 along a, 4.37 across it in the plane of a and b, and 5.12 normal to that of the calculated C2/c cell", "refractive index": "a mean over directions, with 2.08 along a, 2.09 across it in the plane of a and b, and 2.26 normal to that of the calculated C2/c cell"}, "vCPU_hours": 1.3, "longest_run": "revPBE+D3 DFPT Γ-point phonons, permittivity and Born charges with their ground state (56 atoms, 12 k-points, further k-points of its own for the field's response): 4.8 min on 16 vCPUs (AMD EPYC)"}], "meta-GGAs": [{"method": "r²SCAN", "program": "dft", "structure_from": "r²SCAN", "calculation": "the dielectric response", "qualified_as": {"refractive index": "of the electrons alone, at long wavelengths", "birefringence": "of the electrons alone, at long wavelengths; in size"}, "values": {"static permittivity": 18.0, "electronic permittivity": 4.07, "refractive index": 2.02, "birefringence": 0.188}, "details": {"static permittivity": "a mean over directions, with 13.6 along a, 9.56 across it in the plane of a and b, and 30.8 normal to that of the calculated C2/c cell", "electronic permittivity": "a mean over directions, with 3.85 along a, 3.8 across it in the plane of a and b, and 4.57 normal to that of the calculated C2/c cell", "refractive index": "a mean over directions, with 1.96 along a, 1.95 across it in the plane of a and b, and 2.14 normal to that of the calculated C2/c cell"}, "vCPU_hours": 1.4, "longest_run": "r²SCAN DFPT Γ-point phonons, permittivity and Born charges with their ground state (56 atoms, 12 k-points, further k-points of its own for the field's response): 5.2 min on 16 vCPUs (AMD EPYC)"}, {"method": "r²SCAN", "program": "dft", "structure_from": "r²SCAN+rVV10", "calculation": "the dielectric response", "qualified_as": {"refractive index": "of the electrons alone, at long wavelengths", "birefringence": "of the electrons alone, at long wavelengths; in size"}, "values": {"electronic permittivity": 4.21, "refractive index": 2.05, "birefringence": 0.176}, "details": {"electronic permittivity": "a mean over directions, with 4 along a, 3.94 across it in the plane of a and b, and 4.67 normal to that of the calculated C2/c cell", "refractive index": "a mean over directions, with 2 along a, 1.99 across it in the plane of a and b, and 2.16 normal to that of the calculated C2/c cell"}, "vCPU_hours": 4.2, "longest_run": "r²SCAN+rVV10 finite-difference Γ-point phonons with their ground state (56 atoms, 12 k-points): 15 min on 16 vCPUs (AMD EPYC)", "time_is_shared_with": ["r²SCAN+rVV10"]}, {"method": "r²SCAN", "program": "dft", "structure_from": "r²SCAN+D4", "calculation": "the dielectric response", "qualified_as": {"refractive index": "of the electrons alone, at long wavelengths", "birefringence": "of the electrons alone, at long wavelengths; in size"}, "values": {"electronic permittivity": 4.15, "refractive index": 2.04, "birefringence": 0.179}, "details": {"electronic permittivity": "a mean over directions, with 3.95 along a, 3.89 across it in the plane of a and b, and 4.63 normal to that of the calculated C2/c cell", "refractive index": "a mean over directions, with 1.99 along a, 1.97 across it in the plane of a and b, and 2.15 normal to that of the calculated C2/c cell"}, "vCPU_hours": 3.9, "longest_run": "r²SCAN+D4 finite-difference Γ-point phonons with their ground state (56 atoms, 12 k-points): 14 min on 16 vCPUs (AMD EPYC)", "time_is_shared_with": ["r²SCAN+D4"]}, {"method": "r²SCAN+D3", "program": "dft", "structure_from": "r²SCAN+D3", "calculation": "the dielectric response", "qualified_as": {"refractive index": "of the electrons alone, at long wavelengths", "birefringence": "of the electrons alone, at long wavelengths; in size"}, "caution": "Some of these results are doubtful; see the notes after them.", "values": {"static permittivity": 18.2, "electronic permittivity": 4.17, "refractive index": 2.04, "birefringence": 0.178}, "details": {"static permittivity": "a mean over directions, with 14.5 along a, 9.86 across it in the plane of a and b, and 30.3 normal to that of the calculated C2/c cell", "electronic permittivity": "a mean over directions, with 3.96 along a, 3.9 across it in the plane of a and b, and 4.64 normal to that of the calculated C2/c cell", "refractive index": "a mean over directions, with 1.99 along a, 1.98 across it in the plane of a and b, and 2.15 normal to that of the calculated C2/c cell"}, "vCPU_hours": 1.6, "longest_run": "r²SCAN+D3 DFPT Γ-point phonons, permittivity and Born charges with their ground state (56 atoms, 12 k-points, further k-points of its own for the field's response): 5.9 min on 16 vCPUs (AMD EPYC)"}, {"method": "r²SCAN+D4", "program": "dft", "structure_from": "r²SCAN+D4", "calculation": "the dielectric response", "values": {"static permittivity": 18.2}, "details": {"static permittivity": "a mean over directions, with 14.4 along a, 9.81 across it in the plane of a and b, and 30.4 normal to that of the calculated C2/c cell"}, "vCPU_hours": 3.9, "longest_run": "r²SCAN+D4 finite-difference Γ-point phonons with their ground state (56 atoms, 12 k-points): 14 min on 16 vCPUs (AMD EPYC)", "time_is_shared_with": ["r²SCAN"]}, {"method": "r²SCAN+rVV10", "program": "dft", "structure_from": "r²SCAN+rVV10", "calculation": "the dielectric response", "values": {"static permittivity": 18.5}, "details": {"static permittivity": "a mean over directions, with 15.1 along a, 10 across it in the plane of a and b, and 30.5 normal to that of the calculated C2/c cell"}, "vCPU_hours": 4.2, "longest_run": "r²SCAN+rVV10 finite-difference Γ-point phonons with their ground state (56 atoms, 12 k-points): 15 min on 16 vCPUs (AMD EPYC)", "time_is_shared_with": ["r²SCAN"]}], "hybrid functionals": [{"method": "B3LYP", "program": "dft", "structure_from": "B3LYP", "calculation": "the dielectric response", "qualified_as": {"refractive index": "of the electrons alone, at long wavelengths", "birefringence": "of the electrons alone, at long wavelengths; in size"}, "caution": "Some of these results are doubtful; see the notes after them.", "values": {"electronic permittivity": 3.66, "refractive index": 1.91, "birefringence": 0.195}, "details": {"electronic permittivity": "a mean over directions, with 3.44 along a, 3.39 across it in the plane of a and b, and 4.15 normal to that of the calculated C2/c cell", "refractive index": "a mean over directions, with 1.85 along a, 1.84 across it in the plane of a and b, and 2.04 normal to that of the calculated C2/c cell"}, "vCPU_hours": 344, "longest_run": "B3LYP DFPT Γ-point phonons with their ground state, unfinished (56 atoms, 12 k-points): 10 h on 32 vCPUs (AMD EPYC)"}, {"method": "HSE06", "program": "dft", "structure_from": "HSE06", "calculation": "the dielectric response", "qualified_as": {"refractive index": "of the electrons alone, at long wavelengths", "birefringence": "of the electrons alone, at long wavelengths; in size"}, "caution": "Some of these results are doubtful; see the notes after them.", "values": {"static permittivity": 16.9, "electronic permittivity": 3.76, "refractive index": 1.94, "birefringence": 0.181}, "details": {"static permittivity": "a mean over directions, with 12.1 along a, 9.09 across it in the plane of a and b, and 29.6 normal to that of the calculated C2/c cell", "electronic permittivity": "a mean over directions, with 3.56 along a, 3.51 across it in the plane of a and b, and 4.22 normal to that of the calculated C2/c cell", "refractive index": "a mean over directions, with 1.89 along a, 1.87 across it in the plane of a and b, and 2.05 normal to that of the calculated C2/c cell"}, "vCPU_hours": 74, "longest_run": "HSE06 DFPT Γ-point phonons with their ground state (56 atoms, 12 k-points): 1.8 h on 32 vCPUs (AMD EPYC)"}, {"method": "HSE06+D3", "program": "dft", "structure_from": "HSE06+D3", "calculation": "the dielectric response", "qualified_as": {"refractive index": "of the electrons alone, at long wavelengths", "birefringence": "of the electrons alone, at long wavelengths; in size"}, "caution": "Some of these results are doubtful; see the notes after them.", "values": {"static permittivity": 17.6, "electronic permittivity": 4.0, "refractive index": 2.0, "birefringence": 0.16}, "details": {"static permittivity": "a mean over directions, with 14.5 along a, 9.74 across it in the plane of a and b, and 28.7 normal to that of the calculated C2/c cell", "electronic permittivity": "a mean over directions, with 3.83 along a, 3.77 across it in the plane of a and b, and 4.41 normal to that of the calculated C2/c cell", "refractive index": "a mean over directions, with 1.96 along a, 1.94 across it in the plane of a and b, and 2.1 normal to that of the calculated C2/c cell"}, "vCPU_hours": 62, "longest_run": "HSE06+D3 DFPT Γ-point phonons with their ground state (56 atoms, 12 k-points): 88 min on 32 vCPUs (AMD EPYC)"}, {"method": "HSEsol", "program": "dft", "structure_from": "HSEsol", "calculation": "the dielectric response", "qualified_as": {"refractive index": "of the electrons alone, at long wavelengths", "birefringence": "of the electrons alone, at long wavelengths; in size"}, "caution": "Some of these results are doubtful; see the notes after them.", "values": {"electronic permittivity": 3.94, "refractive index": 1.99, "birefringence": 0.169}, "details": {"electronic permittivity": "a mean over directions, with 3.75 along a, 3.7 across it in the plane of a and b, and 4.38 normal to that of the calculated C2/c cell", "refractive index": "a mean over directions, with 1.94 along a, 1.92 across it in the plane of a and b, and 2.09 normal to that of the calculated C2/c cell"}, "vCPU_hours": 340, "longest_run": "HSEsol DFPT Γ-point phonons with their ground state, unfinished (56 atoms, 12 k-points): 10 h on 32 vCPUs (AMD EPYC)"}, {"method": "PBE0", "program": "dft", "structure_from": "PBE0", "calculation": "the dielectric response", "qualified_as": {"refractive index": "of the electrons alone, at long wavelengths", "birefringence": "of the electrons alone, at long wavelengths; in size"}, "caution": "Some of these results are doubtful; see the notes after them.", "values": {"electronic permittivity": 3.75, "refractive index": 1.94, "birefringence": 0.178}, "details": {"electronic permittivity": "a mean over directions, with 3.56 along a, 3.5 across it in the plane of a and b, and 4.2 normal to that of the calculated C2/c cell", "refractive index": "a mean over directions, with 1.89 along a, 1.87 across it in the plane of a and b, and 2.05 normal to that of the calculated C2/c cell"}, "vCPU_hours": 340, "longest_run": "PBE0 DFPT Γ-point phonons with their ground state, unfinished (56 atoms, 12 k-points): 10 h on 32 vCPUs (AMD EPYC)"}, {"method": "r²SCAN0", "program": "dft", "structure_from": "r²SCAN0", "calculation": "the dielectric response", "qualified_as": {"refractive index": "of the electrons alone, at long wavelengths", "birefringence": "of the electrons alone, at long wavelengths; in size"}, "caution": "Some of these results are doubtful; see the notes after them.", "values": {"electronic permittivity": 3.68, "refractive index": 1.92, "birefringence": 0.163}, "details": {"electronic permittivity": "a mean over directions, with 3.52 along a, 3.44 across it in the plane of a and b, and 4.07 normal to that of the calculated C2/c cell", "refractive index": "a mean over directions, with 1.88 along a, 1.86 across it in the plane of a and b, and 2.02 normal to that of the calculated C2/c cell"}, "vCPU_hours": 331, "longest_run": "r²SCAN0 DFPT Γ-point phonons with their ground state, unfinished (56 atoms, 12 k-points): 10 h on 32 vCPUs (AMD EPYC)"}, {"method": "r²SCANh", "program": "dft", "structure_from": "r²SCANh", "calculation": "the dielectric response", "qualified_as": {"refractive index": "of the electrons alone, at long wavelengths", "birefringence": "of the electrons alone, at long wavelengths; in size"}, "caution": "Some of these results are doubtful; see the notes after them.", "values": {"electronic permittivity": 3.88, "refractive index": 1.97, "birefringence": 0.179}, "details": {"electronic permittivity": "a mean over directions, with 3.69 along a, 3.62 across it in the plane of a and b, and 4.34 normal to that of the calculated C2/c cell", "refractive index": "a mean over directions, with 1.92 along a, 1.9 across it in the plane of a and b, and 2.08 normal to that of the calculated C2/c cell"}, "vCPU_hours": 330, "longest_run": "r²SCANh DFPT Γ-point phonons with their ground state, unfinished (56 atoms, 12 k-points): 10 h on 32 vCPUs (AMD EPYC)"}]}, "notes_on_the_results": {"notes_on_several_methods": [{"methods": ["LDA", "PBEsol", "revPBE+D3", "r²SCAN+D3"], "note": "The k-mesh may be coarse for the vibrations. It wasn't refined further, since a small error in their forces would change the static permittivity by under 4%."}, {"methods": ["LDA", "BLYP", "PBE", "PBEsol", "revPBE", "RPBE", "PBE+D3", "revPBE+D3"], "note": "The lowest frequency is too near zero to tell whether the crystal would distort, since for such a vibration a real one under 20 cm⁻¹ can't be told from an imaginary one."}, {"methods": ["B3LYP", "HSE06", "HSE06+D3", "HSEsol", "PBE0", "r²SCAN0", "r²SCANh"], "note": "The field's k-mesh was a little too coarse. So the response is corrected by two thirds of the change that r²SCAN shows from that mesh to a converged one, since HSE06's electronic permittivity changed by about that share in our tests."}]}}